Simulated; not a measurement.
{"material": "amorphous SiO₂/largely crystalline HfO₂ with an oxide layer of 50% Ac and 50% Zr", "family": "dipole layers between amorphous silica and largely crystalline hafnia", "design": {"dopant": "Zr", "codopant": "Ac", "share": 50}, "added_cations_1e14_per_cm2": {"Ac": 3.63, "Zr": 3.63}, "method": "Learned potentials made this structure. NEP89 quenched the two films, and PET-MAD relaxed them, and then, with every mass set to 25 u, melted the middle of the stack at 5000 K, held it at 3200 K for 4.5 ps, cooled it to 1400 K in 9 ps and then to 100 K, and relaxed it. r²SCAN at 500 eV (PAW, Γ point, dipole correction) then relaxed it for up to 12 steps, towards 0.12 eV/Å. Atoms tagged 0 stayed where the potentials put them, and those tagged 2 moved as one body. The undoped stacks' and crystalline oxides' values were calculated beforehand in the DFT code, with the same PAW files. A threshold shift is the vacuum step of a blank, which is the same stack with a layer of HfO₂, less this stack's.", "check_against_measurements": "This method missed its check: for six elements, differences between mean shifts were 0.32 V off, where 0.25 was allowed and predicting no change gives 0.44. That supports a large change's direction, and not its size. The other quantities are unchecked. No measured shift was compared for Ac. No measured shift was compared for Zr.", "limits": "There is no silicon channel, gate metal or fixed charge, and the layer was put at the interface by hand. The potentials have no explicit long-range electrostatics. PET-MAD's energies favour large dipoles more than r²SCAN's do, so it probably exaggerates differences between layers. The slab's free faces can set its gap. The melt's height is fixed by an assumed volume for each oxide, which the added thickness mostly repeats.", "note": "This is one small glass. Its step scatters from glass to glass by 0.6 to 1.2 V, depending on the layer, so only the mean of many is a prediction. A state's shares are as the DFT code divides it among the atoms, and another division would give other shares.", "zero_of_the_shifts": "The blank only adds HfO₂ to HfO₂, which should shift nothing, yet its vacuum step lies 0.26 ± 0.05 V from that of the stack with no layer, for an unknown cause. So the zero of these shifts is unsure by about that much, and those from the blank were mostly more negative than the measured ones.", "threshold_shift_of_all_cells_V": {"mean": -0.488, "standard_error": 0.071, "cells": 126, "mean_from_the_stack_with_no_layer": -0.225}, "r2SCAN": {"vacuum_step_hafnia_less_silica_eV": -1.468, "slab_gap_eV": 4.068, "highest_filled_state_shares": {"Si": 0.04, "O": 0.95, "Hf": 0.0, "Ac": 0.0, "Zr": 0.01}, "lowest_empty_state_shares": {"Si": 0.0, "O": 0.39, "Hf": 0.25, "Ac": 0.01, "Zr": 0.34}, "threshold_shift_V": -0.464, "largest_force_left_eV_per_angstrom": 0.116, "dopants": {"Ac": {"effective_coordination_number": 5.28, "oxygen_bond_angstrom": 2.502, "share_of_its_oxygens_on_Si": 0.37, "share_of_its_oxygens_on_Hf": 0.63}, "Zr": {"effective_coordination_number": 5.35, "oxygen_bond_angstrom": 2.063, "share_of_its_oxygens_on_Si": 0.22, "share_of_its_oxygens_on_Hf": 0.67}}, "Si_O_Si_bridges": 43, "oxygens_on_one_Si": 10, "O_O_bonds": 0}, "structure_from_the_learned_potentials": {"cell_angstrom": [10.5, 10.5, 29.0], "elements": "Si O O O O Si Si O O O Si O Si O O Si Si O Si Si O O O O O O O Si O O Si O O O O O O O Si O Si Si O O Si O Si O O O O Si O O O O Si O O O Si O O Si O O Si O O Si Si Si O Hf Hf O O O O O O O O Hf O Hf O O O O O Hf O Hf O Hf O O O O O Hf Hf O O Hf Hf O O O O O Hf Hf O O O O Hf Hf O O O O Hf Hf O O O O Hf Hf O O Hf Hf O Hf Hf O O O Hf O O O Ac Ac Zr O O O O Zr Ac O O O O Ac O Zr O Zr O O", "tags": "0000010110110111001010101011001011000011011001010110110111100001101001002212221211111122212121211221211122121112221111221221121112222221122122111111111111111111111111", "positions_angstrom": [[2.89, 8.423, 5.625], [7.888, 6.806, 5.974], [8.286, 2.009, 6.952], [9.665, 8.575, 5.477], [4.387, 8.602, 5.05], [9.23, 2.439, 11.943], [6.776, 9.222, 8.507], [4.128, 3.7, 9.506], [1.058, 5.435, 15.265], [8.072, 8.752, 7.643], [9.563, 10.116, 12.238], [8.942, 1.976, 10.432], [1.938, 3.24, 6.692], [6.137, 8.824, 9.92], [6.12, 7.595, 12.268], [8.414, 5.571, 9.718], [1.843, 8.073, 8.166], [3.144, 2.26, 6.213], [5.745, 7.591, 13.891], [1.388, 6.0, 6.167], [5.992, 2.329, 10.526], [4.971, 0.527, 5.46], [2.412, 7.916, 12.254], [1.742, 9.541, 5.268], [7.702, 4.333, 10.535], [8.966, 5.626, 8.162], [9.781, 5.819, 10.526], [0.401, 5.055, 11.446], [0.643, 9.047, 7.625], [0.4, 2.81, 6.388], [9.236, 0.644, 9.557], [2.182, 4.626, 5.929], [3.93, 9.62, 11.17], [0.721, 5.969, 12.683], [7.006, 9.18, 5.215], [5.868, 2.868, 5.904], [1.496, 6.551, 7.699], [10.315, 5.756, 5.87], [3.239, 8.143, 10.923], [7.16, 6.613, 9.912], [8.16, 8.385, 6.049], [6.732, 3.479, 11.487], [7.69, 2.637, 12.52], [10.125, 0.452, 5.997], [8.85, 5.644, 6.538], [2.309, 2.051, 10.595], [0.329, 9.528, 6.087], [2.151, 8.259, 9.712], [4.987, 1.571, 7.964], [7.743, 0.06, 9.138], [3.799, 3.457, 18.31], [9.874, 1.693, 6.969], [10.059, 10.162, 10.626], [9.28, 3.058, 16.295], [2.157, 7.042, 5.19], [5.686, 4.274, 12.409], [5.956, 7.376, 10.675], [1.724, 4.634, 10.592], [8.014, 9.904, 12.245], [5.635, 9.435, 7.38], [4.702, 1.822, 6.371], [6.578, 3.609, 8.266], [3.113, 8.473, 7.242], [4.999, 4.688, 13.854], [9.943, 1.21, 12.732], [1.97, 3.516, 8.277], [2.501, 3.421, 9.801], [10.328, 1.296, 8.454], [8.047, 4.34, 6.074], [5.369, 2.787, 9.034], [7.188, 3.207, 6.796], [5.518, 9.542, 5.766], [3.62, 2.074, 22.122], [0.119, 0.604, 23.516], [1.787, 7.379, 18.7], [7.115, 2.074, 22.127], [5.364, 4.562, 23.892], [5.37, 7.003, 23.943], [5.256, 8.736, 20.27], [5.371, 9.811, 23.889], [7.014, 3.193, 18.253], [6.702, 8.75, 14.456], [8.887, 8.663, 20.212], [3.609, 9.924, 19.757], [8.71, 0.706, 19.573], [0.305, 4.711, 19.841], [0.116, 4.602, 21.935], [0.114, 7.325, 22.13], [0.124, 9.853, 21.931], [0.146, 1.124, 17.968], [1.872, 9.808, 23.886], [8.858, 7.616, 18.323], [3.616, 4.603, 21.937], [3.629, 4.865, 19.795], [0.117, 2.077, 22.129], [7.113, 4.564, 19.792], [1.931, 8.63, 20.285], [3.617, 7.323, 22.133], [8.865, 4.562, 23.891], [5.415, 5.742, 19.558], [7.121, 7.321, 22.124], [8.574, 1.75, 17.651], [6.915, 9.518, 16.412], [7.756, 5.924, 18.438], [1.871, 1.75, 23.939], [3.62, 0.604, 23.514], [5.309, 2.066, 18.729], [8.863, 7.006, 23.95], [10.196, 3.695, 12.064], [0.058, 9.362, 13.224], [8.983, 3.786, 20.208], [3.623, 9.848, 21.932], [7.118, 5.855, 23.519], [8.866, 3.192, 22.418], [5.404, 3.368, 20.332], [4.964, 3.54, 14.999], [3.69, 0.926, 18.115], [1.888, 8.005, 15.526], [7.116, 0.606, 23.518], [8.867, 8.442, 22.415], [5.093, 0.219, 15.674], [1.865, 4.558, 23.891], [8.871, 9.814, 23.883], [1.928, 5.956, 20.209], [3.85, 1.698, 15.155], [1.866, 8.439, 22.415], [8.445, 0.409, 16.17], [5.296, 0.716, 20.163], [10.458, 6.335, 18.664], [5.365, 1.755, 23.945], [5.366, 3.194, 22.417], [5.37, 8.44, 22.416], [1.861, 7.0, 23.945], [7.118, 9.851, 21.934], [0.112, 5.854, 23.521], [6.951, 9.966, 19.831], [1.902, 3.354, 20.243], [1.868, 3.192, 22.415], [3.614, 5.853, 23.522], [8.658, 8.225, 16.414], [8.865, 1.754, 23.944], [7.118, 4.599, 21.936], [10.495, 10.209, 19.737], [3.26, 6.135, 18.07], [2.485, 0.114, 15.009], [5.294, 8.177, 16.617], [2.094, 0.378, 12.216], [0.068, 9.723, 15.748], [2.115, 6.654, 13.918], [4.03, 1.449, 13.218], [3.023, 8.92, 17.972], [0.169, 8.861, 18.211], [7.12, 8.702, 18.307], [2.002, 2.11, 18.461], [5.886, 0.112, 12.223], [4.386, 7.025, 10.468], [2.15, 2.48, 16.132], [0.818, 3.858, 18.073], [6.653, 0.65, 17.945], [5.479, 5.964, 17.158], [4.193, 7.988, 14.186], [3.582, 9.089, 15.964], [3.532, 5.271, 13.618], [0.603, 3.797, 16.102], [1.828, 0.654, 19.906], [5.914, 6.009, 14.416]]}, "structure_after_r2SCAN": {"cell_angstrom": [10.5, 10.5, 29.0], "elements": "Si O O O O Si Si O O O Si O Si O O Si Si O Si Si O O O O O O O Si O O Si O O O O O O O Si O Si Si O O Si O Si O O O O Si O O O O Si O O O Si O O Si O O Si O O Si Si Si O Hf Hf O O O O O O O O Hf O Hf O O O O O Hf O Hf O Hf O O O O O Hf Hf O O Hf Hf O O O O O Hf Hf O O O O Hf Hf O O O O Hf Hf O O O O Hf Hf O O Hf Hf O Hf Hf O O O Hf O O O Ac Ac Zr O O O O Zr Ac O O O O Ac O Zr O Zr O O", "tags": "0000010110110111001010101011001011000011011001010110110111100001101001002212221211111122212121211221211122121112221111221221121112222221122122111111111111111111111111", "positions_angstrom": [[2.89, 8.423, 5.625], [7.888, 6.806, 5.974], [8.286, 2.009, 6.952], [9.665, 8.575, 5.477], [4.387, 8.602, 5.05], [9.296, 2.356, 11.912], [6.776, 9.222, 8.507], [4.169, 3.727, 9.492], [1.14, 5.376, 15.283], [8.072, 8.752, 7.643], [9.719, 10.034, 12.105], [8.956, 1.937, 10.403], [1.938, 3.24, 6.692], [6.198, 8.752, 9.91], [6.239, 7.274, 12.081], [8.428, 5.505, 9.704], [1.843, 8.073, 8.166], [3.144, 2.26, 6.213], [5.987, 7.278, 13.698], [1.388, 6.0, 6.167], [6.047, 2.235, 10.454], [4.971, 0.527, 5.46], [2.594, 7.438, 12.15], [1.742, 9.541, 5.268], [7.739, 4.282, 10.556], [8.966, 5.626, 8.162], [9.777, 5.796, 10.539], [0.406, 5.027, 11.444], [0.643, 9.047, 7.625], [0.4, 2.81, 6.388], [9.221, 0.614, 9.512], [2.182, 4.626, 5.929], [3.962, 9.427, 11.24], [0.687, 5.842, 12.764], [7.006, 9.18, 5.215], [5.868, 2.868, 5.904], [1.496, 6.551, 7.699], [10.315, 5.756, 5.87], [3.297, 7.984, 10.854], [7.143, 6.498, 9.702], [8.16, 8.385, 6.049], [6.801, 3.319, 11.442], [7.772, 2.54, 12.514], [10.125, 0.452, 5.997], [8.85, 5.644, 6.538], [2.335, 2.108, 10.533], [0.329, 9.528, 6.087], [2.152, 8.252, 9.713], [4.987, 1.571, 7.964], [7.725, 0.067, 9.096], [4.106, 3.204, 18.035], [9.874, 1.693, 6.969], [10.104, 10.11, 10.485], [9.473, 2.839, 16.025], [2.157, 7.042, 5.19], [5.687, 4.059, 12.328], [5.978, 7.245, 10.501], [1.756, 4.686, 10.584], [8.178, 9.824, 12.219], [5.635, 9.435, 7.38], [4.702, 1.822, 6.371], [6.578, 3.609, 8.266], [3.113, 8.473, 7.242], [5.123, 4.414, 13.805], [10.084, 1.129, 12.633], [1.97, 3.516, 8.277], [2.544, 3.488, 9.78], [10.328, 1.296, 8.454], [8.047, 4.34, 6.074], [5.388, 2.769, 9.037], [7.188, 3.207, 6.796], [5.518, 9.542, 5.766], [3.988, 1.793, 21.812], [0.487, 0.322, 23.206], [2.152, 7.092, 18.369], [7.483, 1.792, 21.817], [5.732, 4.28, 23.582], [5.738, 6.721, 23.633], [5.642, 8.446, 19.996], [5.739, 9.529, 23.578], [7.334, 2.923, 17.929], [7.07, 8.33, 14.225], [9.268, 8.396, 19.922], [3.965, 9.579, 19.497], [9.051, 0.416, 19.272], [0.654, 4.438, 19.541], [0.484, 4.32, 21.625], [0.482, 7.044, 21.82], [0.492, 9.571, 21.621], [0.456, 0.846, 17.658], [2.24, 9.526, 23.576], [9.239, 7.341, 18.057], [3.985, 4.321, 21.627], [3.977, 4.607, 19.502], [0.485, 1.795, 21.819], [7.473, 4.244, 19.507], [2.268, 8.348, 19.994], [3.985, 7.041, 21.823], [9.233, 4.28, 23.581], [5.787, 5.436, 19.338], [7.49, 7.039, 21.814], [8.886, 1.458, 17.328], [7.287, 9.199, 16.109], [8.148, 5.645, 18.227], [2.239, 1.468, 23.629], [3.988, 0.322, 23.204], [5.638, 1.816, 18.329], [9.231, 6.724, 23.64], [10.254, 3.619, 12.002], [0.324, 9.279, 12.973], [9.343, 3.482, 19.928], [3.991, 9.566, 21.622], [7.486, 5.574, 23.209], [9.234, 2.91, 22.108], [5.77, 3.033, 20.015], [5.24, 3.328, 15.003], [4.076, 0.809, 17.314], [2.255, 7.757, 15.463], [7.484, 0.324, 23.208], [9.235, 8.16, 22.105], [5.526, -0.069, 15.133], [2.233, 4.276, 23.581], [9.239, 9.533, 23.573], [2.274, 5.694, 19.902], [4.116, 1.486, 15.104], [2.235, 8.157, 22.105], [8.776, 0.138, 15.85], [5.543, 0.421, 19.718], [10.832, 6.057, 18.358], [5.733, 1.473, 23.635], [5.734, 2.912, 22.107], [5.738, 8.158, 22.106], [2.229, 6.718, 23.635], [7.486, 9.57, 21.624], [0.481, 5.572, 23.211], [7.299, 9.704, 19.506], [2.239, 3.088, 19.926], [2.236, 2.91, 22.105], [3.982, 5.572, 23.212], [9.001, 7.923, 16.153], [9.233, 1.472, 23.634], [7.486, 4.317, 21.626], [10.878, 9.958, 19.406], [3.656, 5.875, 17.807], [2.777, -0.119, 14.866], [5.636, 7.966, 16.39], [2.242, 0.433, 12.086], [0.402, 9.458, 15.468], [2.258, 6.414, 13.855], [4.187, 1.424, 13.151], [3.428, 8.667, 17.766], [0.536, 8.598, 17.928], [7.489, 8.413, 18.037], [2.342, 1.892, 18.042], [5.973, -0.225, 12.537], [4.421, 6.937, 10.231], [2.334, 2.332, 15.818], [1.059, 3.542, 17.784], [6.994, 0.365, 17.623], [5.92, 5.706, 16.918], [4.495, 7.841, 13.981], [3.944, 8.893, 15.746], [3.623, 4.962, 13.71], [0.763, 3.614, 15.816], [2.282, 0.386, 19.449], [6.085, 5.731, 14.269]]}, "run_times": ["melt and quench of 2 cells with the learned potential PET-MAD, 64 runs (166 atoms): 3,029 to 5,940 s each on 4 vCPUs (AMD EPYC, Intel Xeon).", "r²SCAN relaxation, 128 runs (166 atoms): 300 to 3,095 s each on 16 vCPUs (AMD EPYC, Intel Xeon).", "HSE06 single point, 4 runs (166 atoms): 790 to 1,558 s each on 16 vCPUs (AMD EPYC, Intel Xeon)."]}